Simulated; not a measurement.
{"formula": "SrP3N6H", "space_group": "P2_1/c", "property": "orbital make-up of the electronic states", "method": {"name": "r²SCAN, with Löwdin's projections of the states", "program": "our DFT code", "known_error": "In our tests on 61 crystals, our DFT code and VASP agreed within 0.05 eV on a centre and 1 point on a share nine times in ten, but another choice of orbitals often changes a share by 10 to 60% of itself, and typically moves a centre by 0.1 eV, or by 0.3 for an early metal's d and 0.7 for a metal's p."}, "notes": ["Our DFT code projects the states on free atoms' orbitals, made orthogonal by Löwdin's method, and our own script averages over energy, so counts and shares are approximate.", "A shell's centre is the mean energy of the middle 80% of its filled states, over all its element's atoms, and its marks are the means around their 10% and 90% points. Its count includes its share of the bonds, so a formally empty shell has one too.", "What a shell has below the lowest energy that is counted, as in the 2s bands of N, O and F, is left out, so its count can be short.", "Energies are from the valence-band top, and states are counted down to −12 eV. A shell may have gaps between its marks, so its centre is a mean and needn't be a level. Weight in a distant band can pull a mark far out, and the centre too.", "The shares of the highest filled and the lowest empty state are means over any states that are degenerate with them. Those within 0.3 eV can differ, since a flatter band nearby can outweigh that state.", "The rest of the states lies in shells that aren't named, such as most elements' outer s, or in no orbital, as between the atoms. At the lowest empty state it is so large that the named shells are a poor description. Most metals' empty p shells aren't projected on, so their neighbours' counts and shares take in part of that weight.", "The empty d shell of Sr is projected on for the shares, and not for the counts.", "The d shell of Sr is wide enough to take in part of the neighbours' states, so its weight in the filled states can be too high.", "The remaining notes are on the crystal's structure and ground state.", "The gap in r²SCAN is typically 20 to 30% too narrow, by our tests."], "structure": {"cell": {"a": 5.035, "b": 8.188, "c": 12.733, "beta": 101.86}, "sites": [["Sr", "4e", 0.145, 0.0939, 0.3625], ["P", "4e", 0.2704, 0.7225, 0.47], ["P", "4e", 0.2952, 0.2263, 0.6383], ["P", "4e", 0.455, 0.051, 0.8418], ["N", "4e", 0.0287, 0.2026, 0.5416], ["N", "4e", 0.2409, 0.1119, 0.7362], ["N", "4e", 0.2447, 0.5375, 0.4123], ["N", "4e", 0.3288, 0.084, 0.1778], ["N", "4e", 0.406, 0.712, 0.5966], ["N", "4e", 0.4467, 0.6618, 0.9074], ["H", "4e", 0.0449, 0.505, 0.3877]], "relaxed_in": "r²SCAN", "starting_structure": "a calculated one from the Open Quantum Materials Database"}, "values": {"filled_shells": {"P 3p": {"electrons_per_atom": 1.5, "centre_eV": -6.79, "lower_mark_eV": -9.8, "upper_mark_eV": -2.8}, "N 2p": {"electrons_per_atom": 4.5, "centre_eV": -3.47, "lower_mark_eV": -8.5, "upper_mark_eV": -0.7}, "H 1s": {"electrons_per_atom": 0.4, "centre_eV": -7.49, "lower_mark_eV": -9.0, "upper_mark_eV": -3.9}}, "shares_within_0.3_eV_of_the_valence_band_top_percent": {"N 2p": 91, "Sr 4d": 2, "P 3p": 2, "the rest": 4}, "shares_within_0.3_eV_of_the_conduction_band_bottom_percent": {"Sr 4d": 34, "P 3p": 22, "N 2p": 6, "H 1s": 1, "the rest": 37}, "shares_of_the_highest_filled_state_percent": {"N 2p": 91, "Sr 4d": 4, "P 3p": 2, "the rest": 3}, "shares_of_the_lowest_empty_state_percent": {"Sr 4d": 28, "P 3p": 20, "N 2p": 5, "H 1s": 2, "the rest": 46}}, "ground_state": {"method": "r²SCAN", "program": "our DFT code", "energy_above_hull_meV_per_atom": 0, "magnetic_order": "none"}, "run_times": {"this_property": ["Our DFT code, r²SCAN single point with density of states, 2 runs (44 atoms, 45 k-points, 385-point k-mesh for the density of states): 1.7 to 2.5 min each on 16 vCPUs (Intel Xeon).", "Of these, the runs added for the analysis of the shells (methods run: r²SCAN) used 27 vCPU-minutes.", "Of these, the runs added for the analysis of the band edges (methods run: r²SCAN) used 41 vCPU-minutes.", "A calculation may also rest on runs that weren't added for it."]}}